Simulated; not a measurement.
{"formula": "K5CrCl8", "space_group": "Cmmm", "property": "effective masses", "method": {"name": "r²SCAN+U+rVV10 without spin–orbit coupling or phonons, as the bare bands' conductivity masses, averaged over each edge's carriers at 300 K", "program": "The DFT code and BoltzTraP2 26.3.1"}, "notes": ["A carrier's mass is the harmonic mean over directions.", "The distance to the next band is the least at one k-point, among the states within 0.1 eV of the edge.", "A density-of-states mass is that of one band with both spins which would hold as many carriers.", "The moments are held in their order, which a real crystal may have lost at 300 K. Another order, even of nearly the same energy, can halve or double a heavy mass.", "Values are capped at 50 mₑ. A heavier mass is only rough, and the interpolation's noise can make it far too light.", "These masses can depend strongly on the U, and with the same U two codes differed by a quarter in one of our tests. Real carriers in such a crystal may hop as small polarons, which are left out.", "Coordinates of k are in the reciprocal axes of the conventional cell.", "The remaining notes are on the crystal's structure and ground state.", "In our tests on five chlorides and bromides, the gap in r²SCAN with a U was up to 1.5 eV too narrow.", "r²SCAN+U+rVV10 can choose the wrong magnetic order, or give one to a crystal that really has none."], "caution": "Some of these results are doubtful; see the notes after them.", "values": {"electron_mass_mₑ": 44, "electron_masses_by_direction_mₑ": {"along b": 39, "along a": 39, "along c": "over 50"}, "electron_density_of_states_mass_mₑ": 8.0, "effective_density_of_conduction_states_at_300_K_per_cm3": 5.6e+20, "conduction_bottom_at": "zone-boundary point k = (0, 1, 0)", "distance_to_the_next_conduction_band_of_its_spin_eV": 0.06, "distance_to_the_conduction_bottom_of_the_other_spin_eV": 1.43, "hole_mass_mₑ": 18, "hole_masses_by_direction_mₑ": {"along c": 7.7, "along a": 39, "along b": "over 50"}, "hole_density_of_states_mass_mₑ": 9.7, "effective_density_of_valence_states_at_300_K_per_cm3": 7.5e+20, "valence_top_at": "zone-boundary point k = (0.5, 0.5, 0.5)", "distance_to_the_next_valence_band_of_its_spin_eV": 0.01, "distance_to_the_valence_top_of_the_other_spin_eV": 0.06}, "structure": {"cell": {"a": 8.728, "b": 12.104, "c": 8.638}, "sites": [["K", "2a", 0, 0, 0], ["K", "8m", 0.25, 0.25, 0.2497], ["Cr", "2d", 0, 0, 0.5], ["Cl", "4i", 0, 0.2513, 0], ["Cl", "4j", 0, 0.1978, 0.5], ["Cl", "8o", 0.1931, 0, 0.3066]], "relaxed_in": "r²SCAN+U+rVV10 (U = 1 eV on Cr)", "starting_structure": "a calculated one, made by putting other elements into a structure from the Materials Project or the Crystallography Open Database and relaxing it with the learned potential PET-OMat"}, "ground_state": {"method": "r²SCAN+U+rVV10", "program": "dft", "energy_above_hull_meV_per_atom": 51, "magnetic_order": "ferromagnetic", "kind_of_order_is_decided_in_this_method": false}, "notes_on_the_results": {"notes": ["Electrons, whose edge lies at the zone-boundary point k = (0, 1, 0): 39.0 mₑ along b, 39.4 along a and 56 along c, with a harmonic mean of 43.5. Their density-of-states mass, that of one band with both spins which would hold as many carriers as all their valleys do, is 7.95 mₑ. At the edge's own wavevector, the next band of its spin lies 0.20 eV higher. Among the states within 0.1 eV of the edge, that vertical distance falls to about 0.06 eV. The other spin's edge lies about 1.43 eV higher.", "Holes, whose edge lies at the zone-boundary point k = (0.5, 0.5, 0.5): 7.69 mₑ along c, 38.9 along a and 150 along b, with a harmonic mean of 18.5. Their density-of-states mass, that of one band with both spins which would hold as many carriers as all their valleys do, is 9.67 mₑ. At the edge's own wavevector, the next band of its spin lies 0.11 eV lower. Among the states within 0.1 eV of the edge, that vertical distance falls to about 0.01 eV. The other spin's edge lies about 0.06 eV lower.", "HSE06 puts the valence top at zone-boundary point k = (0, 0, 0.5), so the holes' masses may differ from these.", "The remaining notes are on the crystal's structure and ground state.", "The magnetic order is undecided, since the lowest states are too close to rank with confidence. The spins lie 7.5 Å or more apart and hardly couple, so they would be paramagnetic at all but the lowest temperatures.", "The gap depends on the order: in r²SCAN+U+rVV10 and on the same k-points, another state, with opposed spins and no net moment, has a gap that is 0.06 eV wider."], "on_the_method": {"known_error": "We have no test on magnets or on bands as narrow as its electrons' and holes', whose masses depend strongly on the functional and the U, and whose real carriers often hop as small polarons."}}, "run_times": {"this_property": ["r²SCAN+U+rVV10 single point with band energies, 4 runs (14 atoms, 108 k-points, spin-polarised): from 13 s (bands at 32 k-points) to 75 s (bands at 320 k-points) on 16 vCPUs, summing to 2.3 min.", "BoltzTraP2, band interpolation and Boltzmann transport (14 atoms, 21 bands, 154 irreducible k-points): 6 s on 4 vCPUs (AMD EPYC).", "Together these used 37 vCPU-minutes."]}}